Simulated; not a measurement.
{"molecule": "HfF4(PH3)", "what": "The cross section and rate for the ionisation of tetrafluoro(phosphine)hafnium by electrons, with its polarisability, in the gas", "formula": "H3F4HfP", "ligands": {"PH3": "phosphine"}, "about": "Each species is calculated as one molecule in vacuum, in its lowest form found. Molecules are chosen to fill series, and some have never been made.", "series": ["The ions of MF4(PH3), in the gas", "The ions of Hf(PH3)X4, in the gas", "The ions of HfF4L (L neutral), in the gas"], "method": {"structure": "The lowest form found of the neutral, a singlet, from starts that the learned potential OrbMol-v2 proposed. It was relaxed in ωB97X-D3(BJ), in PySCF.", "cross_section": "The binary-encounter-Bethe (BEB) model of Kim and Rudd (Phys. Rev. A 50, 3954), a formula with no fitted constant, on the binding and kinetic energies of Hartree–Fock orbitals from PySCF 2.15.1. Those are in def2-TZVP. The level with the largest share (93%) of the orbital that ωB97X-D3(BJ)'s ion lacks is moved to ωB97M-V's vertical ionisation energy, as is any that lies above that, and the others keep Hartree–Fock's energies, which are often too deep. The rates depend strongly on those levels, so they're rougher than the peak. It's the total over all the ions that a collision gives, but leaves out excitation followed by autoionisation. Orbitals of like energies are listed together. Atoms beyond Ne have that basis uncontracted, and SBKJC core potentials, after Huo and Kim (Chem. Phys. Lett. 319, 576). Ionisation from those cores is left out.", "on_G₀W₀'s_levels": "The same sum, on ωB97X-D3(BJ)'s orbitals in that basis, with their binding energies from PySCF's G₀W₀ (density-fitted, by analytic continuation), and with no level moved. Each estimates a band of the photoelectron spectrum, without spin–orbit coupling, though beyond about 20 eV a real band often breaks up into satellites. Levels that DFT puts deeper than 40 eV only keep DFT's energies, and are marked so. A level's make-up is Löwdin's, in the free atoms' orbitals.", "dipole_and_polarisability": "ωB97M-V without its VV10 term, in PySCF, with all electrons in x2c-TZVPPall and diffuse functions. The polarisability is the electronic part alone, from the dipole in small static fields."}, "checks_against_measurements": ["On 1 measured peak cross section of a transition metal's compound, BEB on Hartree–Fock's levels is off by 0.30 Å² (2.0%), but that is too few to judge. BEB on G₀W₀'s levels is off by 9.7%.", "The rates, and the cross sections away from the peak, aren't checked.", "On 23 measured first photoelectron bands of transition metals' compounds (mostly closed shells), G₀W₀ is off by a mean of 0.25 eV (2.6%) and at most 0.7 eV, which passes the limit of 5% that was set beforehand. Their deeper levels aren't checked.", "On 16 measured polarisabilities (of hydrides, halides, three metallocenes and OsO4), ωB97M-V is off by a mean of 0.31 Å³ (3.6%), which passes the limit of 6% that was set beforehand, as do its trends. It had no case like this one, so this counts as unchecked."], "vertical_ionisation_energy_eV": {"ωB97M-V": 11.7, "PBE0-D3(BJ)": 11.45, "r²SCAN-D4": 11.17, "B2GP-PLYP-D3(BJ)": 11.66, "CCSD(T)": 11.81}, "Hartree–Fock_orbitals_[binding_eV,kinetic_eV,electrons]": [[12.5, 23.6, 2, "moved to the ionisation energy"], [15.9, 20.5, 4], [16.8, 82.2, 10], [17.1, 80.9, 2], [17.9, 76.6, 10], [18.3, 80.4, 2], [24.9, 10.3, 2], [40.8, 101.2, 6], [42.0, 105.1, 2], [47.5, 49.4, 6], [83.3, 33.1, 2], [714.7, 1013.4, 8]], "BEB_cross_section_Å²": {"12 eV": 0.0314, "15 eV": 0.355, "20 eV": 1.85, "30 eV": 5.38, "50 eV": 8.86, "70 eV": 10.2, "100 eV": 10.7, "200 eV": 9.46, "500 eV": 6.08, "1000 eV": 3.83}, "its_peak": {"eV": 101, "Å²": 10.7}, "BEB_rate_coefficient_for_Maxwellian_electrons_m³_per_s": {"kT = 2 eV": {"value": 5.9e-17, "with_the_methods'_highest_and_lowest_ionisation_energies": [5.6e-17, 7.8e-17]}, "kT = 3 eV": {"value": 7.3e-16, "with_the_methods'_highest_and_lowest_ionisation_energies": [7.1e-16, 8.5e-16]}, "kT = 5 eV": {"value": 7e-15, "with_the_methods'_highest_and_lowest_ionisation_energies": [6.9e-15, 7.6e-15]}, "kT = 10 eV": {"value": 5.1e-14, "with_the_methods'_highest_and_lowest_ionisation_energies": [5e-14, 5.2e-14]}}, "on_G₀W₀'s_levels": {"G₀W₀_levels_[binding_eV,kinetic_eV,electrons,make-up]": [[11.9, 31.7, 2, "59% P 3p"], [14.3, 84.4, 4, "98% F 2p"], [14.7, 83.4, 8, "97% F 2p"], [15.2, 40.8, 4, "34% F 2p, 32% H 1s"], [15.6, 52.5, 4, "53% F 2p"], [15.7, 75.7, 6, "82% F 2p"], [15.9, 80.4, 2, "89% F 2p"], [22.5, 10.3, 2, "58% P 3s, 37% H 1s"], [35.5, 106.9, 6, "87% F 2s"], [36.2, 106.0, 2, "89% F 2s"], [42.7, 44.8, 6, "91% Hf 5p", "DFT's"], [74.5, 33.6, 2, "98% Hf 5s", "DFT's"], [673.1, 1012.9, 8, "100% F 1s", "DFT's"]], "BEB_cross_section_Å²": {"12 eV": 0.00605, "15 eV": 0.339, "20 eV": 2.75, "30 eV": 6.74, "50 eV": 10.6, "70 eV": 12.1, "100 eV": 12.6, "200 eV": 11.0, "500 eV": 7.0, "1000 eV": 4.39}, "its_peak": {"eV": 98, "Å²": 12.6}, "BEB_rate_coefficient_for_Maxwellian_electrons_m³_per_s": {"kT = 2 eV": 7.4e-17, "kT = 3 eV": 9.8e-16, "kT = 5 eV": 9.4e-15, "kT = 10 eV": 6.4e-14}, "agreement": "Its first level, at 11.93 eV, is 2% above ωB97M-V's vertical ionisation energy. Its peak is 17% above that on Hartree–Fock's levels, and its rate at kT = 3 eV is 34% above theirs."}, "in_ωB97M-V": {"dipole_moment_D": 4.58, "mean_polarisability_Å³": 9.4}, "atoms_in_ωB97X-D3(BJ)_Å": "Hf 0.000 0.000 0.000; F 1.161 -1.345 -0.737; F -0.353 1.523 -1.121; F -1.689 -0.898 -0.042; F 0.188 0.350 1.882; P 2.533 1.347 0.075; H 2.586 2.663 0.566; H 3.570 0.791 0.844; H 3.239 1.539 -1.126", "run_times": ["ωB97X-D3(BJ) relaxations of a neutral species, with its vibrations, and its single points in four functionals and with spin–orbit coupling, and its ions at that structure, its Hartree–Fock orbitals and its dipole in small fields, in PySCF (9 atoms): 598 s on 8 vCPUs (AMD EPYC).", "ωB97X-D3(BJ) single points of a neutral and its cation, with the neutral's Hartree–Fock orbitals and G0W0 levels, in PySCF (9 atoms): 72 s on 8 vCPUs (AMD EPYC)."]}